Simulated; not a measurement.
{"formula": "NbRuSb", "space_group": "F-43m", "property": "Seebeck coefficient against doping and temperature", "of": {"carriers": "electrons"}, "method": {"name": "Boltzmann equation at a constant relaxation time, on r²SCAN's bands with spin–orbit coupling", "program": "The DFT code and BoltzTraP2 26.3.1", "known_error": "In our tests on 18 doped crystals with gaps under 1 eV in r²SCAN, it missed 76 measured coefficients by 24 μV/K in the median, and nine in ten by under 100."}, "notes": ["BoltzTraP2 interpolated the bands from 142 k-points that symmetry leaves distinct, and misses further points near the edges by about 2 meV.", "In an intermetallic compound of a transition metal, HSE06 can make the gap far too wide.", "The undoped values hang on the gap, and the coefficient above all on the assumption that electrons and holes have the same relaxation time. At 300 K they hold only for a perfect crystal, since a real one's defects can outnumber so few carriers. At 300 K the coefficient can be tens of μV/K off, since the sums count no state over 18 kT from the Fermi level.", "Each mass is that of one parabolic band with as many electrons and the same conductivity or Seebeck coefficient. Those are of the electrons alone, and count the undoped crystal's own among them.", "While one sign of carrier conducts, the coefficient depends on how the relaxation time changes with energy, and not on its length. The second set of values has scattering in proportion to the density of states, which in doped crystals missed measurements by more, nearly always falling short, and sometimes had the wrong sign.", "Doping only moves the Fermi level in the static crystal's bands, which is crude at 10²¹ per cm³. Phonon drag and polarons are left out, and whether the crystal can be so doped or so heated isn't calculated."], "caution": "Some of these results are doubtful; see the notes after them.", "structure": {"cell": {"a": 6.162}, "sites": [["Nb", "4a", 0, 0, 0], ["Ru", "4c", 0.25, 0.25, 0.25], ["Sb", "4b", 0.5, 0.5, 0.5]], "relaxed_in": "r²SCAN", "starting_structure": "a calculated one from the Materials Project"}, "values": {"net_doping_per_cm3": [1e+18, 1e+19, 1e+20, 1e+21], "seebeck_coefficient_microvolt_per_K": {"300 K": [-441, -248, -91, -31], "600 K": [-418, -338, -159, -69], "900 K": [-127, -280, -215, -105]}, "seebeck_coefficient_with_scattering_by_density_of_states_microvolt_per_K": {"300 K": [-387, -198, -55, 8], "600 K": [-447, -282, -107, 4], "900 K": [-319, -299, -147, -9]}, "conductivity_over_relaxation_time_1e18_per_ohm_m_s": {"300 K": [0.087, 0.86, 8.0, 57], "600 K": [0.1, 0.8, 7.6, 56], "900 K": [0.68, 1.0, 7.0, 54]}, "undoped_seebeck_coefficient_microvolt_per_K": {"300 K": -365, "600 K": -159, "900 K": -97}, "undoped_seebeck_coefficient_with_scattering_by_density_of_states_microvolt_per_K": {"300 K": -856, "600 K": -460, "900 K": -318}, "undoped_conductivity_over_relaxation_time_1e18_per_ohm_m_s": {"300 K": 9.3e-05, "600 K": 0.059, "900 K": 0.65}, "undoped_carriers_of_each_sign_per_cm3": {"300 K": 740000000000000.0, "600 K": 5e+17, "900 K": 6e+18}, "fermi_level_above_the_conduction_band_bottom_eV": {"300 K": [-0.07, 0.0, 0.11, 0.42], "600 K": [-0.18, -0.07, 0.08, 0.4], "900 K": [-0.2, -0.14, 0.04, 0.37]}, "conductivity_mass_in_electron_masses": {"300 K": [0.32, 0.33, 0.35, 0.49], "600 K": [0.35, 0.35, 0.37, 0.5], "900 K": [0.38, 0.39, 0.4, 0.52]}, "seebeck_mass_in_electron_masses": {"300 K": [0.66, 0.67, 0.69, 1.0], "600 K": [0.69, 0.7, 0.72, 1.2], "900 K": [0.76, 0.76, 0.79, 1.3]}, "highest_power_factor_over_relaxation_time_1e10_W_per_m_K2_s": {"300 K": 7.0, "600 K": 27, "900 K": 60}, "doping_at_that_power_factor_per_cm3": {"300 K": 5e+19, "600 K": 1e+21, "900 K": 1e+21}, "seebeck_coefficient_at_that_power_factor_microvolt_per_K": {"300 K": -132, "600 K": -69, "900 K": -105}, "with_a_coefficient_of_at_least_100_microvolt_per_K": {"highest_power_factor_over_relaxation_time_1e10_W_per_m_K2_s": {"600 K": 20}, "doping_at_that_power_factor_per_cm3": {"600 K": 2e+20}, "seebeck_coefficient_at_that_power_factor_microvolt_per_K": {"600 K": -128}}, "gap_of_these_bands_eV": 0.55}, "ground_state": {"method": "r²SCAN", "program": "dft", "energy_above_hull_meV_per_atom": 0, "magnetic_order": "none"}, "notes_on_the_results": {"notes": ["The undoped crystal's own electrons and holes change the coefficient by 10 μV/K or more up to 10¹⁸ per cm³ at 600 K and up to 10¹⁹ at 900 K, and the second set's often at heavier doping and lower temperature too. Those values hang on the gap, and on giving electrons and holes the same relaxation time. HSE06 gives these bands a gap of 1.00 eV.", "The bands have a gap of 0.55 eV, against a gap of 0.57 eV without spin–orbit coupling.", "Within 0.3 eV of their bottom, the conduction bands have minima at X (3 valleys). Valleys with a barrier of under 15 meV between them count as one.", "The highest power factor is sought among the dopings of 10¹⁷ to 10²¹ per cm³ that give the coefficient the carriers' own sign, and leave the Fermi level within 0.5 eV of the gap. At 600 and 900 K it is still rising at one of those limits. At 600 K its coefficient is under 100 μV/K in size, so the carriers' own conduction of heat would leave a poor thermoelectric.", "The remaining notes are on the crystal's structure and ground state.", "Without spin–orbit coupling, a narrow gap in r²SCAN of a compound of Sb, Te, Hg or Tl can be too wide as well as too narrow."]}, "run_times": {"this_property": ["r²SCAN+SOC single point with band energies, 3 runs (3 atoms, 7×7×7 k-mesh): from 12 s (bands at 41 k-points) to 24 s (bands at 106 k-points) on 4 vCPUs, summing to 56 s.", "BoltzTraP2, band interpolation and Boltzmann transport (3 atoms, 10 bands, 142 irreducible k-points): 10 s on 4 vCPUs (AMD EPYC).", "BoltzTraP2, band interpolation and search for valleys (3 atoms, 10 bands, 142 irreducible k-points): 4 s on 4 vCPUs (AMD EPYC).", "Together these used 4.7 vCPU-minutes."]}}